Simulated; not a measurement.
{"formula": "C17H14ClCuN5O2", "space_group": "P-1", "property": "relaxed structure and formation energy", "method": {"name": "r²SCAN+rVV10", "program": "dft", "known_error": "On molecular and organic crystals with hydrogen in our tests, none with a Hubbard U, it put 14 formation energies 0.1 eV per atom below their measured enthalpies, and made volumes 5% too small, on average. Its competing phases and elements may have used any of our builds. Put on one zero, their energies agreed within 0.13 meV per atom in nine of ten, but about one magnetic run in fifty ended in another state."}, "notes": ["The hull is built from a list of measured and predicted phases of these elements, in the same method. Most of those were relaxed by a learned potential and then loosely by DFT, which in a few left the potential's cell as it was.", "In our tests the cohesive energies of 22 transition metals missed by 0.4 eV per atom on average, and a compound carries its elements' errors in proportion.", "The formation energy leaves out zero-point energy, which matters with so much hydrogen, and in our tests those of compounds rich in N–H bonds lay 0.06 to 0.19 eV per atom below their measured enthalpies.", "The cohesive energy is relative to free atoms, and not to free molecules.", "An organic compound can lie far above the hull and still keep, since its bonds change only over high barriers.", "The groups are judged by their atoms' distances, and leave out bonds to metals.", "A label such as C1 counts that element's sites, in the structure's order.", "The formation energy is relative to fcc Cu, graphite, O₂ molecules, N₂ molecules, H₂ molecules and Cl₂ molecules.", "Our list of phases has no other structure of this formula, so none was compared.", "r²SCAN binds monovalent Cu in halides too weakly against divalent Cu and the metal, by 0.3 to 0.5 eV for each Cu atom in our tests against measurement. So it makes the real CuCl, CuBr and CuI unstable, and halides with less Cu too stable.", "Without a U, the gap in r²SCAN+rVV10 of a compound with moments on an open d shell can be several times too narrow.", "r²SCAN+rVV10 can choose the wrong magnetic order, or give one to a crystal that really has none."], "caution": "Some of these results are doubtful; see the notes after them.", "values": {"formation_energy_eV_per_atom": -0.121, "energy_above_hull_meV_per_atom": 237, "cohesive_energy_eV_per_atom": 5.09, "band_gap_eV": 1.04, "gap_is_direct": false, "least_direct_gap_eV": 1.05, "density_g_per_cm3": 1.74, "volume_Å3_per_atom": 9.98, "magnetic_order": "ferromagnetic", "kind_of_order_is_decided_in_this_method": false, "net_moment_μB_per_formula_unit": 1.0, "covalent_groups_of_non_metals_per_formula_unit": {"C12H8N2": 1, "C4H2N3O": 1, "CH4O": 1}, "dimensions_of_bonding": 0, "is_polar": false, "nearest_neighbours_Å": {"O–H": 0.99, "N–H": 1.01, "C–H": 1.08, "C–N": 1.17, "C–O": 1.25, "C–C": 1.36, "Cu–N": 1.95, "Cu–Cl": 2.25}, "neighbours": {"Cu": "4 N (3 at 1.95 to 2.01 and 1 at 2.34 Å) and 1 Cl at 2.25 Å [CuN₄Cl square pyramid]", "C1 and C10": "1 H at 1.08 Å, 1 N at 1.32 to 1.33 Å and 1 C at 1.40 Å (N–C–C 122°)", "C2, C3, C11, C15, C16 and C17": "1 H at 1.08 to 1.09 Å and 2 C at 1.36 to 1.43 Å (C–C–C 119 to 121°)", "C4 and C12": "1 N at 1.17 Å and 1 C at 1.38 to 1.39 Å (N–C–C 175 to 177°)", "C5 and C8": "1 N at 1.35 Å and 2 C at 1.41 to 1.42 Å", "C6, C9 and C14": "3 C at 1.38 to 1.47 Å", "C7": "3 H (2 at 1.09 and 1 at 1.10 Å) and 1 O at 1.42 Å", "C13": "1 O at 1.25 Å, 1 N at 1.34 Å and 1 C at 1.47 Å", "O1": "1 H at 0.99 Å and 1 C at 1.42 Å", "O2": "1 C at 1.25 Å", "N1": "1 C at 1.17 Å and 1 Cu at 1.95 Å (C–N–Cu 155°)", "N2 and N3": "2 C at 1.32 to 1.35 Å (119° apart) and 1 Cu at 2.00 to 2.01 Å", "N4": "2 H at 1.01 and 1.02 Å (119° apart) and 1 C at 1.34 Å", "N5": "1 C at 1.17 Å and 1 Cu at 2.34 Å (C–N–Cu 110°)", "H1, H2, H3, H4, H5, H7, H9, H10, H12, H13 and H14": "1 C at 1.08 to 1.10 Å", "H6": "1 N at 1.01 Å, facing 1 Cl at 2.36 Å (N–H···Cl 169°)", "H8": "1 N at 1.02 Å, facing 1 O at 1.88 Å (N–H···O 166°)", "H11": "1 O at 0.99 Å, facing 1 O at 1.71 Å (O–H···O 175°)", "Cl": "1 Cu at 2.25 Å"}, "lowest_mixture_of_other_formulas": [{"formula": "C", "share_of_atoms": 0.388}, {"formula": "NH4CH2O2N", "space_group": "Ibam", "share_of_atoms": 0.275, "formation_energy_eV_per_atom": -0.731, "structure_is_from": "the Materials Project"}, {"formula": "NH4Cl", "space_group": "P-43m", "share_of_atoms": 0.15, "formation_energy_eV_per_atom": -0.706, "structure_is_from": "the Materials Project"}, {"formula": "NH3", "space_group": "P2_13", "share_of_atoms": 0.1, "formation_energy_eV_per_atom": -0.365, "structure_is_from": "the Materials Project"}, {"formula": "C3H6N6", "space_group": "P2_1/c", "share_of_atoms": 0.062, "formation_energy_eV_per_atom": -0.23}, {"formula": "Cu", "share_of_atoms": 0.025}], "energy_above_that_mixture_meV_per_atom": 237}, "structure": {"cell": {"a": 7.267, "b": 9.877, "c": 11.961, "alpha": 108.62, "beta": 90.44, "gamma": 100.32}, "sites": [["Cu", "2i", 0.0831, 0.1656, 0.3041], ["C", "2i", 0.0265, 0.8423, 0.2572], ["C", "2i", 0.0482, 0.7195, 0.2865], ["C", "2i", 0.1407, 0.7367, 0.3925], ["C", "2i", 0.1767, 0.9269, 0.9196], ["C", "2i", 0.1882, 0.9943, 0.4318], ["C", "2i", 0.2146, 0.8774, 0.4691], ["C", "2i", 0.2238, 0.3842, 0.0449], ["C", "2i", 0.262, 0.1398, 0.5034], ["C", "2i", 0.2775, 0.9192, 0.015], ["C", "2i", 0.2988, 0.3838, 0.5254], ["C", "2i", 0.315, 0.908, 0.5801], ["C", "2i", 0.3231, 0.0427, 0.1147], ["C", "2i", 0.3355, 0.7836, 0.0123], ["C", "2i", 0.3638, 0.1674, 0.6115], ["C", "2i", 0.3878, 0.0473, 0.6484], ["C", "2i", 0.4053, 0.4217, 0.6328], ["C", "2i", 0.4383, 0.3139, 0.6761], ["O", "2i", 0.3017, 0.3847, 0.9363], ["O", "2i", 0.4334, 0.7804, 0.0975], ["N", "2i", 0.0938, 0.9236, 0.8346], ["N", "2i", 0.0946, 0.9759, 0.3284], ["N", "2i", 0.2305, 0.2465, 0.4618], ["N", "2i", 0.2796, 0.665, 0.9176], ["N", "2i", 0.3525, 0.1462, 0.1988], ["H", "2i", 0.0117, 0.3875, 0.7737], ["H", "2i", 0.0506, 0.168, 0.8239], ["H", "2i", 0.1378, 0.278, 0.0376], ["H", "2i", 0.1345, 0.4656, 0.0679], ["H", "2i", 0.1544, 0.6425, 0.4173], ["H", "2i", 0.199, 0.6665, 0.8485], ["H", "2i", 0.2656, 0.4653, 0.49], ["H", "2i", 0.3076, 0.5679, 0.9194], ["H", "2i", 0.3323, 0.4109, 0.1167], ["H", "2i", 0.3331, 0.8176, 0.6096], ["H", "2i", 0.4038, 0.3291, 0.9254], ["H", "2i", 0.459, 0.5358, 0.6807], ["H", "2i", 0.4638, 0.0704, 0.7329], ["H", "2i", 0.4792, 0.6608, 0.2415], ["Cl", "2i", -0.0047, 0.6197, 0.6806]], "relaxed_in": "r²SCAN+rVV10", "before_relaxation": {"source": "a measured one from the Crystallography Open Database", "space_group": "P-1", "cell": {"a": 7.404, "b": 9.934, "c": 12.062, "alpha": 108.74, "beta": 91.51, "gamma": 99.33}, "sites": [["Cu", "2i", 0.0793, 0.1657, 0.3051], ["C", "2i", 0.0239, 0.8432, 0.2574], ["C", "2i", 0.0453, 0.721, 0.2861], ["C", "2i", 0.1388, 0.7372, 0.3902], ["C", "2i", 0.1745, 0.9267, 0.9217], ["C", "2i", 0.1866, 0.9919, 0.4307], ["C", "2i", 0.2138, 0.8757, 0.4668], ["C", "2i", 0.223, 0.3871, 0.0453], ["C", "2i", 0.2609, 0.1366, 0.5028], ["C", "2i", 0.2787, 0.9199, 0.0166], ["C", "2i", 0.2967, 0.3789, 0.5252], ["C", "2i", 0.3152, 0.9061, 0.5774], ["C", "2i", 0.3238, 0.0428, 0.1169], ["C", "2i", 0.337, 0.7854, 0.0132], ["C", "2i", 0.3617, 0.1634, 0.6098], ["C", "2i", 0.3859, 0.0422, 0.6452], ["C", "2i", 0.4015, 0.4153, 0.6319], ["C", "2i", 0.4346, 0.3086, 0.6743], ["O", "2i", 0.297, 0.3835, 0.9369], ["O", "2i", 0.4336, 0.7806, 0.0976], ["N", "2i", 0.088, 0.9211, 0.8386], ["N", "2i", 0.0921, 0.9757, 0.328], ["N", "2i", 0.2279, 0.2435, 0.4614], ["N", "2i", 0.2837, 0.6687, 0.9178], ["N", "2i", 0.3519, 0.1435, 0.2002], ["H", "2i", 0.0047, 0.3728, 0.7663], ["H", "2i", 0.0416, 0.169, 0.815], ["H", "2i", 0.1459, 0.2936, 0.0361], ["H", "2i", 0.1486, 0.4632, 0.0683], ["H", "2i", 0.153, 0.6545, 0.4106], ["H", "2i", 0.217, 0.669, 0.861], ["H", "2i", 0.2738, 0.4543, 0.4972], ["H", "2i", 0.305, 0.587, 0.918], ["H", "2i", 0.3234, 0.4071, 0.1061], ["H", "2i", 0.3329, 0.8283, 0.6036], ["H", "2i", 0.366, 0.339, 0.93], ["H", "2i", 0.4496, 0.5136, 0.675], ["H", "2i", 0.4532, 0.0584, 0.7178], ["H", "2i", 0.4937, 0.6677, 0.2533], ["Cl", "2i", 0.0011, 0.6216, 0.6779]]}}, "measured": ["Measured at 123 K: a = 7.404 Å, b = 9.934 Å, c = 12.062 Å, α = 108.74°, β = 91.51° and γ = 99.33° (Turner et al., CrystEngComm, 2009; COD 7200384). The relaxed volume is 3.3% smaller. In the measured cell, the relaxed fractional coordinates put every atom but H within 0.08 Å of its measured place, and every H within 0.32 Å. A measured place of H is often rough, above all where it was found with X-rays, which hardly see H and put it too near the atom that it is bonded to."], "notes_on_the_results": {"notes": ["DFT reaches this structure both by itself and after a learned potential has taken the relaxation's first steps. No distortion of lower symmetry was looked for, except any that an order of spins or orbitals brings, so the crystal may be unstable against one.", "Another state ties with parallel spins, which are shown by convention.", "The lowest orders that were compared lie within 1 meV per magnetic atom of each other, so in this method the crystal would order only below about 10 K, if at all, unless other pairs of spins couple more strongly.", "The strongest bonds, judged by their lengths, form separate Cu₂C₃₂O₂N₁₀H₂₀Cl₂ and CH₄O groups, and the shortest contact between those is O–H at 1.71 Å. Between atoms other than H it is O–O at 2.69 Å.", "The magnetic order is undecided, since the lowest states are too close to rank with confidence.", "The band gap is indirect, from the zone-boundary point k = (0, 0.5, −0.5) to Γ. Both edges of the gap belong to the minority spin. The least direct gap within one spin lies at the zone-boundary point k = (0, 0, 0.5). Here k is in the reciprocal axes of the conventional cell."]}, "run_times": {"relaxation_and_ground_state": ["The learned potential PET-MAD, first guess at the structure, which DFT may not use (80 atoms): 86 s on 4 vCPUs (AMD EPYC).", "r²SCAN+rVV10 single point, 24 runs: from 12 s (80 atoms, 12 k-points, light settings) to 56 s (160 atoms, 6 k-points, spin-polarised, light settings) on 16 vCPUs, summing to 12 min.", "r²SCAN+rVV10 relaxation, 6 runs (spin-polarised): from 48 s (80 atoms, 64 k-points, 2 steps) to 2.7 min (80 atoms, 24 k-points, 16 steps) on 16 vCPUs, summing to 10 min.", "r²SCAN+rVV10 single point with band energies, 2 runs (80 atoms, 64 k-points, spin-polarised): 2.4 min (bands at 82 k-points) and 3.5 min (bands at 73 k-points) on 16 vCPUs (Intel Xeon).", "Together these used 7.6 vCPU-hours."]}}